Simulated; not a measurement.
{"material": "amorphous SiO₂/largely crystalline HfO₂ with an oxide layer of 50% Be and 50% Y", "family": "dipole layers between amorphous silica and largely crystalline hafnia", "design": {"dopant": "Be", "codopant": "Y", "share": 50}, "added_cations_1e14_per_cm2": {"Be": 3.63, "Y": 3.63}, "method": "Learned potentials made this structure. NEP89 quenched the two films, and PET-MAD relaxed them, and then, with every mass set to 25 u, melted the middle of the stack at 5000 K, held it at 3200 K for 4.5 ps, cooled it to 1400 K in 9 ps and then to 100 K, and relaxed it. r²SCAN at 500 eV (PAW, Γ point, dipole correction) then relaxed it for up to 12 steps, towards 0.12 eV/Å. Atoms tagged 0 stayed where the potentials put them, and those tagged 2 moved as one body. The undoped stacks' and crystalline oxides' values were calculated beforehand in the DFT code, with the same PAW files. A threshold shift is the vacuum step of a blank, which is the same stack with a layer of HfO₂, less this stack's.", "check_against_measurements": "This method missed its check: for six elements, differences between mean shifts were 0.32 V off, where 0.25 was allowed and predicting no change gives 0.44. That supports a large change's direction, and not its size. The other quantities are unchecked. No measured shift was compared for Be. Measured with Y alone, in other stacks: −0.14 V for 0.1 nm of its oxide, and −0.22 V for 0.7 nm (Zheng et al., IEEE Transactions on Electron Devices, 2022).", "limits": "There is no silicon channel, gate metal or fixed charge, and the layer was put at the interface by hand. The potentials have no explicit long-range electrostatics. PET-MAD's energies favour large dipoles more than r²SCAN's do, so it probably exaggerates differences between layers. The slab's free faces can set its gap. The melt's height is fixed by an assumed volume for each oxide, which the added thickness mostly repeats.", "note": "This is one small glass. Its step scatters from glass to glass by 0.6 to 1.2 V, depending on the layer, so only the mean of many is a prediction. A state's shares are as the DFT code divides it among the atoms, and another division would give other shares.", "zero_of_the_shifts": "The blank only adds HfO₂ to HfO₂, which should shift nothing, yet its vacuum step lies 0.26 ± 0.05 V from that of the stack with no layer, for an unknown cause. So the zero of these shifts is unsure by about that much, and those from the blank were mostly more negative than the measured ones. This layer's mean shift is negative from the blank and positive from the stack with no layer, so the calculation doesn't show which way it moves a threshold.", "threshold_shift_of_all_cells_V": {"mean": -0.148, "standard_error": 0.07, "cells": 128, "mean_from_the_stack_with_no_layer": 0.117}, "r2SCAN": {"vacuum_step_hafnia_less_silica_eV": -1.181, "slab_gap_eV": 4.054, "highest_filled_state_shares": {"Si": 0.0, "O": 0.95, "Hf": 0.04, "Be": 0.0, "Y": 0.0}, "lowest_empty_state_shares": {"Si": 0.0, "O": 0.39, "Hf": 0.6, "Be": 0.0, "Y": 0.0}, "threshold_shift_V": 0.56, "largest_force_left_eV_per_angstrom": 0.112, "dopants": {"Be": {"effective_coordination_number": 3.28, "oxygen_bond_angstrom": 1.588, "share_of_its_oxygens_on_Si": 0.21, "share_of_its_oxygens_on_Hf": 0.93}, "Y": {"effective_coordination_number": 5.59, "oxygen_bond_angstrom": 2.29, "share_of_its_oxygens_on_Si": 0.5, "share_of_its_oxygens_on_Hf": 0.71}}, "Si_O_Si_bridges": 40, "oxygens_on_one_Si": 16, "O_O_bonds": 0}, "structure_from_the_learned_potentials": {"cell_angstrom": [10.5, 10.5, 29.0], "elements": "Si O O Si Si O O O O Si O O O Si O Si O Si O O O O Si O Si Si Si Si O O Si O O O Si Si Si Si O O O O Si O O O Si O O O O O O O O Si O O O O O O O O O Si O Si O Si O Si O O O Hf O O Hf O Hf Hf Hf O O Hf Hf O Hf O O O Hf O Hf O O O O O Hf Hf O O Hf O Hf O O O O O O Hf Hf O O Hf O O O O O Hf O Hf O O O Hf O Hf O O O Hf Hf O O Hf O O O O Be O Y O O Be O O O Be O Y O Y Be Y O O", "tags": "011110101110101011011100011100110011010010000101001111111101111000100001212211212121211222211211112122212211112111122122121122222212211212112121111111111111111111", "positions_angstrom": [[6.169, 8.598, 8.725], [0.573, 0.009, 11.743], [10.024, 3.146, 9.99], [9.611, 10.013, 11.29], [10.324, 6.375, 16.857], [3.147, 6.063, 6.966], [2.432, 5.375, 11.699], [7.966, 6.501, 6.223], [5.419, 7.87, 9.973], [4.729, 7.38, 13.684], [8.383, 4.416, 11.449], [3.481, 0.656, 8.386], [8.38, 6.569, 13.077], [1.668, 5.991, 7.656], [5.519, 7.962, 12.424], [1.436, 3.488, 6.357], [9.449, 9.539, 15.821], [1.691, 0.534, 12.721], [7.749, 8.847, 8.917], [0.12, 3.666, 12.662], [5.064, 1.24, 10.397], [1.79, 7.88, 11.344], [9.06, 3.06, 6.703], [9.16, 4.525, 7.347], [2.323, 1.757, 8.574], [9.935, 4.206, 11.201], [7.57, 5.24, 12.586], [1.616, 6.335, 10.72], [2.502, 4.258, 5.344], [5.231, 5.897, 5.566], [8.712, 7.801, 9.654], [2.21, 8.805, 16.26], [0.892, 1.212, 9.095], [1.892, 6.64, 9.136], [6.181, 7.125, 11.199], [0.054, 2.743, 14.094], [6.396, 6.218, 6.71], [1.893, 8.154, 12.924], [6.425, 4.864, 7.647], [9.197, 1.808, 7.736], [5.437, 3.328, 14.941], [5.918, 7.503, 7.566], [6.14, 3.351, 7.07], [2.119, 2.193, 7.021], [5.834, 2.175, 8.14], [2.985, 2.713, 9.808], [3.899, 4.96, 5.994], [2.291, 9.671, 13.484], [10.445, 3.09, 5.762], [4.702, 3.563, 6.321], [0.627, 3.824, 15.156], [2.866, 1.062, 11.818], [0.102, 5.647, 10.831], [6.146, 5.609, 11.798], [3.109, 7.209, 13.497], [3.858, 2.092, 11.08], [7.495, 4.343, 13.884], [9.087, 0.688, 10.252], [7.493, 2.953, 6.188], [4.45, 2.904, 12.382], [7.738, 7.17, 10.759], [9.84, 8.662, 10.405], [1.138, 1.534, 13.851], [9.209, 6.753, 8.554], [0.376, 6.528, 6.736], [5.028, 0.92, 8.804], [8.875, 9.654, 12.71], [9.854, 1.72, 9.219], [5.696, 10.062, 8.304], [9.309, 6.097, 7.106], [1.32, 4.409, 7.717], [5.203, 2.191, 13.679], [7.359, 10.184, 21.838], [5.372, 6.576, 19.622], [2.106, 2.449, 23.604], [5.61, 3.82, 22.128], [6.891, 3.309, 17.611], [6.496, 1.397, 13.272], [3.861, 6.404, 23.231], [3.166, 8.368, 19.245], [2.109, 3.819, 22.131], [3.572, 9.924, 15.53], [9.109, 9.07, 22.131], [5.59, 9.009, 20.023], [5.612, 5.258, 23.655], [7.312, 2.282, 19.353], [9.096, 7.969, 14.214], [7.358, 7.658, 21.647], [0.361, 6.405, 23.231], [0.356, 7.657, 21.647], [9.109, 7.7, 23.604], [7.461, 8.425, 17.678], [9.538, 9.538, 17.837], [5.611, 0.009, 23.654], [5.678, 5.159, 18.263], [7.746, 5.788, 19.114], [2.23, 5.522, 18.324], [9.005, 3.559, 19.806], [2.106, 7.699, 23.606], [7.285, 8.51, 14.835], [2.108, 9.069, 22.132], [7.361, 6.405, 23.23], [3.854, 7.657, 21.648], [1.565, 2.51, 17.674], [0.36, 1.156, 23.229], [0.359, 10.183, 21.841], [2.608, 7.317, 17.578], [5.569, 3.698, 19.961], [2.818, 0.881, 19.409], [9.842, 4.988, 17.63], [0.356, 2.407, 21.645], [1.286, 6.128, 16.121], [3.491, 0.816, 17.058], [2.121, 4.243, 16.846], [7.324, 7.688, 19.552], [9.109, 0.008, 23.654], [3.853, 2.407, 21.645], [5.241, 2.026, 16.606], [0.361, 4.934, 21.842], [2.11, 0.008, 23.655], [2.039, 3.506, 20.093], [5.607, 2.45, 23.6], [3.196, 4.543, 15.12], [4.326, 10.081, 18.821], [2.112, 5.257, 23.656], [3.86, 1.156, 23.229], [9.107, 2.45, 23.6], [3.86, 4.933, 21.841], [5.607, 7.7, 23.603], [9.11, 3.821, 22.129], [6.659, 0.876, 16.2], [7.36, 1.156, 23.227], [3.859, 10.183, 21.841], [0.675, 0.15, 18.138], [8.688, 1.002, 18.809], [5.609, 9.071, 22.13], [3.702, 2.71, 19.547], [7.355, 2.409, 21.644], [5.478, 1.311, 18.829], [6.15, 7.734, 16.274], [9.111, 5.259, 23.654], [8.927, 8.859, 19.88], [7.36, 4.936, 21.839], [0.61, 7.514, 13.644], [4.692, 4.742, 14.845], [9.257, 6.459, 15.639], [0.24, 2.026, 19.422], [4.225, 1.236, 14.637], [4.796, 8.582, 14.76], [8.946, 4.871, 18.918], [6.746, 5.794, 16.67], [4.853, 9.23, 17.107], [4.143, 3.667, 17.685], [2.022, 0.977, 17.829], [9.156, 2.232, 14.652], [1.663, 5.331, 13.771], [5.292, 6.1, 14.439], [7.902, 0.375, 14.528], [4.315, 7.605, 20.096], [8.173, 4.315, 15.816], [0.037, 7.675, 17.79], [4.419, 6.59, 17.137]]}, "structure_after_r2SCAN": {"cell_angstrom": [10.5, 10.5, 29.0], "elements": "Si O O Si Si O O O O Si O O O Si O Si O Si O O O O Si O Si Si Si Si O O Si O O O Si Si Si Si O O O O Si O O O Si O O O O O O O O Si O O O O O O O O O Si O Si O Si O Si O O O Hf O O Hf O Hf Hf Hf O O Hf Hf O Hf O O O Hf O Hf O O O O O Hf Hf O O Hf O Hf O O O O O O Hf Hf O O Hf O O O O O Hf O Hf O O O Hf O Hf O O O Hf Hf O O Hf O O O O Be O Y O O Be O O O Be O Y O Y Be Y O O", "tags": "011110101110101011011100011100110011010010000101001111111101111000100001212211212121211222211211112122212211112111122122121122222212211212112121111111111111111111", "positions_angstrom": [[6.169, 8.598, 8.725], [0.527, 0.012, 11.686], [10.015, 3.152, 9.971], [9.557, 10.017, 11.263], [10.206, 6.388, 16.783], [3.147, 6.063, 6.966], [2.394, 5.38, 11.679], [7.966, 6.501, 6.223], [5.368, 7.884, 9.939], [4.647, 7.456, 13.624], [8.325, 4.452, 11.36], [3.481, 0.656, 8.386], [8.307, 6.593, 13.008], [1.668, 5.991, 7.656], [5.454, 7.991, 12.359], [1.436, 3.488, 6.357], [9.33, 9.564, 15.767], [1.641, 0.56, 12.651], [7.749, 8.847, 8.917], [0.03, 3.689, 12.626], [5.044, 1.258, 10.395], [1.729, 7.892, 11.315], [9.06, 3.06, 6.703], [9.16, 4.525, 7.347], [2.323, 1.757, 8.574], [9.884, 4.227, 11.16], [7.512, 5.257, 12.513], [1.582, 6.345, 10.706], [2.502, 4.258, 5.344], [5.231, 5.897, 5.566], [8.686, 7.781, 9.653], [2.113, 8.795, 16.148], [0.892, 1.212, 9.095], [1.892, 6.64, 9.136], [6.113, 7.125, 11.158], [-0.016, 2.756, 14.043], [6.396, 6.218, 6.71], [1.814, 8.189, 12.889], [6.425, 4.864, 7.647], [9.197, 1.808, 7.736], [5.37, 3.403, 14.9], [5.918, 7.503, 7.566], [6.14, 3.351, 7.07], [2.119, 2.193, 7.021], [5.834, 2.175, 8.14], [2.976, 2.742, 9.774], [3.899, 4.96, 5.994], [2.229, 9.706, 13.429], [10.445, 3.09, 5.762], [4.702, 3.563, 6.321], [0.595, 3.822, 15.095], [2.826, 1.078, 11.76], [0.061, 5.67, 10.814], [6.067, 5.614, 11.756], [3.033, 7.251, 13.456], [3.831, 2.119, 11.051], [7.427, 4.345, 13.795], [9.06, 0.689, 10.223], [7.493, 2.953, 6.188], [4.377, 2.956, 12.351], [7.666, 7.137, 10.704], [9.792, 8.642, 10.427], [1.068, 1.554, 13.775], [9.209, 6.753, 8.554], [0.376, 6.528, 6.736], [5.028, 0.92, 8.804], [8.808, 9.692, 12.678], [9.854, 1.72, 9.219], [5.696, 10.062, 8.304], [9.309, 6.097, 7.106], [1.32, 4.409, 7.717], [5.117, 2.257, 13.655], [7.225, 10.238, 21.737], [5.24, 6.63, 19.533], [1.971, 2.503, 23.503], [5.475, 3.874, 22.028], [6.769, 3.351, 17.55], [6.378, 1.413, 13.252], [3.727, 6.458, 23.13], [3.035, 8.412, 19.161], [1.975, 3.873, 22.03], [3.443, 9.963, 15.462], [8.974, 9.124, 22.03], [5.463, 9.056, 19.926], [5.478, 5.312, 23.554], [7.182, 2.318, 19.282], [9.002, 8.0, 14.16], [7.224, 7.712, 21.546], [0.227, 6.459, 23.13], [0.222, 7.711, 21.546], [8.975, 7.754, 23.503], [7.333, 8.453, 17.59], [9.424, 9.576, 17.778], [5.477, 0.063, 23.553], [5.555, 5.206, 18.184], [7.618, 5.834, 19.02], [2.111, 5.542, 18.246], [8.87, 3.606, 19.719], [1.972, 7.753, 23.505], [7.192, 8.539, 14.761], [1.974, 9.123, 22.032], [7.227, 6.459, 23.129], [3.72, 7.711, 21.547], [1.47, 2.544, 17.607], [0.225, 1.21, 23.128], [0.225, 10.237, 21.74], [2.474, 7.338, 17.514], [5.436, 3.741, 19.874], [2.676, 0.912, 19.34], [9.706, 5.007, 17.548], [0.221, 2.461, 21.544], [1.17, 6.141, 16.052], [3.355, 0.834, 17.005], [2.04, 4.264, 16.76], [7.195, 7.733, 19.461], [8.975, 0.062, 23.554], [3.718, 2.461, 21.544], [5.126, 2.063, 16.548], [0.227, 4.988, 21.74], [1.976, 0.062, 23.554], [1.913, 3.548, 20.001], [5.472, 2.504, 23.499], [3.137, 4.622, 15.053], [4.19, 10.12, 18.736], [1.978, 5.311, 23.555], [3.725, 1.21, 23.128], [8.972, 2.504, 23.499], [3.725, 4.988, 21.74], [5.473, 7.754, 23.502], [8.975, 3.875, 22.028], [6.572, 0.939, 16.174], [7.226, 1.211, 23.126], [3.724, 10.237, 21.74], [0.554, 0.193, 18.051], [8.555, 1.039, 18.732], [5.474, 9.125, 22.029], [3.568, 2.739, 19.461], [7.22, 2.463, 21.543], [5.342, 1.356, 18.774], [6.031, 7.773, 16.185], [8.976, 5.313, 23.554], [8.807, 8.892, 19.788], [7.226, 4.99, 21.738], [0.525, 7.565, 13.602], [4.632, 4.822, 14.798], [9.151, 6.474, 15.557], [0.115, 2.086, 19.331], [4.12, 1.327, 14.625], [4.714, 8.689, 14.659], [8.809, 4.909, 18.834], [6.619, 5.824, 16.582], [4.741, 9.283, 17.021], [4.032, 3.696, 17.596], [1.902, 1.014, 17.777], [9.09, 2.251, 14.611], [1.579, 5.365, 13.728], [5.225, 6.198, 14.406], [7.799, 0.406, 14.494], [4.192, 7.663, 20.005], [8.029, 4.33, 15.756], [-0.079, 7.695, 17.707], [4.292, 6.632, 17.063]]}, "run_times": ["melt and quench of 2 cells with the learned potential PET-MAD, 64 runs (162 atoms): 2,547 to 5,842 s each on 4 vCPUs (AMD EPYC, Intel Xeon).", "r²SCAN relaxation, 128 runs (162 atoms): 96 to 943 s each on 16 vCPUs (AMD EPYC, Intel Xeon).", "HSE06 single point, 4 runs (162 atoms): 410 to 901 s each on 16 vCPUs (AMD EPYC, Intel Xeon)."]}